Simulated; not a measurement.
{"formula": "ZnAlON", "space_group": "Pca2_1", "property": "band gap under pressure", "method": {"name": "r²SCAN, from cells of slightly less and more volume with the shape and atoms relaxed, at 0 K", "program": "dft", "known_error": "In our tests of r²SCAN on nine mostly stiff crystals without moments, the gap's dE/d ln V was on average 1.0 eV from the measured one and its dE/dP 7 meV per GPa, though a soft crystal's error per GPa can be many times that."}, "notes": ["The remaining notes are on the crystal's structure and ground state.", "The gap in r²SCAN is typically 20 to 30% too narrow, by our tests."], "structure": {"cell": {"a": 5.477, "b": 6.311, "c": 5.097}, "sites": [["Zn", "4a", 0.0759, 0.1397, 0], ["Al", "4a", 0.0864, 0.6173, 0.0008], ["O", "4a", 0.0664, 0.1388, 0.4019], ["N", "4a", 0.0964, 0.6099, 0.3679]], "relaxed_in": "r²SCAN", "starting_structure": "a calculated one from the Open Quantum Materials Database"}, "values": {"gap_slope_with_pressure_meV_per_GPa": 27.9, "gap_slope_with_log_volume_eV": -4.94, "least_direct_gap_slope_with_log_volume_eV": -4.94, "hydrostatic_bulk_modulus_GPa": 177}, "ground_state": {"method": "r²SCAN", "program": "dft", "energy_above_hull_meV_per_atom": 9, "band_gap_eV": 2.74, "magnetic_order": "none"}, "notes_on_the_results": {"notes": ["With 2% less and more volume (steps of 0.02 in ln V), and the shape and atoms relaxed, the pressure changes by +3.68 and −3.39 GPa, which is a bulk modulus of 177 GPa. Each 1% of volume changes a by 0.33%, b by 0.33% and c by 0.34%.", "The r²SCAN gap changes by +99 meV when squeezed and by −98 meV when stretched, so dE/d ln V is −4.94 eV and dE/dP is 27.9 meV per GPa.", "The gap stays direct, so the least direct gap has nearly the same slope.", "The remaining notes are on the crystal's structure and ground state.", "The crystal lies 9 meV per atom above another structure of this formula, one from OQMD in space group Pmc2_1."]}, "run_times": {"this_property": ["r²SCAN relaxation in a fixed cell, 6 runs (16 atoms, 240 k-points): from 14 s (2 steps) to 21 s (5 steps) on 16 vCPUs (AMD EPYC), summing to 1.7 min.", "r²SCAN single point with band energies, 3 runs (16 atoms): from 22 s (48 k-points, bands at 42 k-points) to 27 s (54 k-points, bands at 57 k-points) on 4 vCPUs (AMD EPYC), summing to 74 s.", "Together these used 32 vCPU-minutes."]}}